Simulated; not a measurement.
{"material": "amorphous Si₆₂B₃₈ oxynitride with 30% N", "family": "silicate glasses and oxynitrides", "design": {"base": "Si", "second": "B", "second_percent": 38, "third": null, "third_percent": 0, "fourth": null, "fourth_percent": 0, "nitrogen": 30}, "nominal_atomic_percent": {"B": 14.76, "N": 18.34, "O": 42.8, "Si": 24.09}, "method": "The learned potential PET-MAD-S 1.6 cooled 6 melts of about 102 atoms (starting temperature 4200 to 4400 K) at 110 to 120 K/ps, with its pressure corrected to DFT's, to 45% of their starting temperature, and then to 300 K in a few ps. r²SCAN+rVV10 then relaxed each glass's atoms and volume at 0 K. Springs kept the hot anions from pairing. So fast a quench leaves more disorder than a real glass has, and the composition may really crystallise or unmix. VASP then calculated the cells in r²SCAN+rVV10 at one k-point, without spin. A learned potential proposes how the ions follow a strain or a field, and directions in which it slides are pinned. That can leave one cell's modulus a fifth too high. The moduli are Voigt's averages, an upper bound. Neighbours are counted within 1.32 times the cation's usual distance to its three nearest anions, and their means are over the cations. The mean bond length averages each kind of bond's median. The formation energy is from the elements' crystals and molecules, with no correction. The electrons' responses are plain r²SCAN's. The spectrum is of independent electrons on a finer mesh, with the empty bands raised by HSE06's shift. Tauc's line is fitted where α is 30,000 to 200,000 per cm, and no gap is given where it ends well below the cells' lowest transitions. The index is at 633 nm, from ε∞ in a finite field, with that spectrum's dispersion.", "check_against_measurements": {"summary": "Against measurements on dense films and bulk glasses of oxides and oxynitrides, this method's mean error, and its root-mean-square error in a change, were: density 1% low and 5% (45 cases); Young's modulus 18% low and 21% (29 cases); index 1% high and 3% (34 cases); dielectric constant κ 3% low and 37% (76 cases); Tauc gap 13% low and 23% (31 cases, and 1 with no value). Over amorphous materials of all sorts, they were 1% high and 2% for 50 bond lengths, and 1% high and 13% for 53 coordination numbers. No formation energy or thermal conductivity was compared.", "properties": {"density": {"bar": "met", "least_change_taken_as_resolved": "12%"}, "Young's modulus": {"bar": "missed, with an error in a change of 21% (23% among films), against a bar of 11% and 64% for predicting no change", "least_change_taken_as_resolved": "26%"}, "refractive index": {"bar": "missed, with an error in a change of 4.1% among films, against a bar of 3.5% and 19% for predicting no change", "least_change_taken_as_resolved": "7%"}, "dielectric constant κ": {"bar": "missed, with an error in a change of 37% (45% among films), against a bar of 15% and 90% for predicting no change", "least_change_taken_as_resolved": "57%"}, "Tauc gap": {"bar": "missed, with an error in a change of 23%, against a bar of 9% and 39% for predicting no change", "least_change_taken_as_resolved": "26%"}, "mean bond length": {"bar": "missed, with an error in a change of 2.7% among films, against a bar of 2% and 22% for predicting no change", "least_change_taken_as_resolved": "4%"}, "mean coordination number": {"bar": "missed, with an error in a change of 13% (15% among films), against a bar of 10% and 69% for predicting no change", "least_change_taken_as_resolved": "17%"}}}, "caution": "Some of these results are doubtful; see the notes after them.", "density_g_per_cm3": {"mean": 2.31, "standard_error": 0.045, "cells": 6}, "youngs_modulus_gpa": {"mean": 90.853, "standard_error": 5.137, "cells": 6}, "refractive_index": {"mean": 1.616, "standard_error": 0.017, "cells": 4}, "static_dielectric_constant": {"mean": 4.585, "standard_error": 0.176, "cells": 4}, "tauc_gap_ev": {"mean": 5.693, "standard_error": 0.193, "cells": 4}, "mean_coordination": {"mean": 3.586, "standard_error": 0.01, "cells": 6}, "mean_bond_length_angstrom": {"mean": 1.583, "standard_error": 0.001, "cells": 6}, "formation_energy_ev_per_atom": {"mean": -2.188, "standard_error": 0.007, "cells": 6}, "neighbours": {"B": {"N": {"number": 1.289, "median_distance_angstrom": 1.447}, "O": {"number": 1.633, "median_distance_angstrom": 1.372}}, "N": {"B": {"number": 1.036, "median_distance_angstrom": 1.447}, "Si": {"number": 1.866, "median_distance_angstrom": 1.731}}, "O": {"B": {"number": 0.563, "median_distance_angstrom": 1.372}, "Si": {"number": 1.448, "median_distance_angstrom": 1.625}}, "Si": {"N": {"number": 1.422, "median_distance_angstrom": 1.731}, "O": {"number": 2.571, "median_distance_angstrom": 1.625}}}, "spectrum": {"note": "Near and below the gap it includes the defect states that so fast a quench leaves.", "photon_energy_ev": [4.7, 5.2, 5.7, 6.2, 6.7, 7.2, 7.7, 8.2, 8.7], "epsilon_2": [0.021, 0.028, 0.06, 0.102, 0.233, 0.508, 0.795, 0.993, 1.345]}, "notes_on_the_results": {"known_limit": "Over the 6 cells of amorphous Si₆₂B₃₈ oxynitride with 30% N, 9 of the 90 B atoms have only two neighbours. The learned potential's fast quench often leaves such atoms, so boron's coordination here, and the properties that depend on it, needn't be a real glass's.", "remarks": ["HSE06's highest filled and lowest empty levels at Γ, which may be a defect's, lie 5.69, 4.49, 3.29, 3.30 eV apart in the cells. It puts the six levels on each side of the gap 0.96 eV further apart, on average, than r²SCAN does.", "Tauc's line is fitted to the cells' mean r²SCAN spectrum of independent electrons, raised by that much, where α is 30,000 to 200,000 cm⁻¹. α first reaches 10,000 cm⁻¹ at 5.40 eV and 100,000 cm⁻¹ at 7.25 eV.", "The cells' own indices are 1.608, 1.576, 1.661, 1.619, and those cells' mean density is 2.321 g/cm³."]}, "run_times": ["melt and quench on the learned potential PET-MAD-S 1.6 (with VASP's single points, to correct its pressure), 6 runs (98 to 103 atoms): 2,627 to 7,219 s each on 4 vCPUs (AMD EPYC, Intel Xeon).", "r²SCAN+rVV10 relaxation in VASP, 6 runs (98 to 103 atoms): 239 to 519 s each on 16 vCPUs (AMD EPYC).", "r²SCAN response to a field in VASP, 4 runs (100 to 103 atoms): 1,150 to 1,572 s each on 16 vCPUs (AMD EPYC).", "r²SCAN+rVV10 force constants in VASP, 4 runs (100 to 103 atoms): 308 to 767 s each on 16 vCPUs (AMD EPYC, Intel Xeon).", "r²SCAN+rVV10 elastic constants in VASP, 6 runs (98 to 103 atoms): 692 to 1,085 s each on 16 vCPUs (AMD EPYC).", "HSE06 levels in VASP, 4 runs (100 to 103 atoms): 120 to 212 s each on 16 vCPUs (AMD EPYC, Intel Xeon).", "r²SCAN optical spectrum in VASP, 4 runs (100 to 103 atoms): 410 to 728 s each on 16 vCPUs (AMD EPYC, Intel Xeon).", "r²SCAN response to a field in VASP (again, by damped steps, as the Born charges had missed their sum rule), 3 runs (100 to 103 atoms): 929 to 2,045 s each on 16 vCPUs (AMD EPYC, Intel Xeon)."]}